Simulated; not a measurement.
{"formula": "Li2DyErS4", "space_group": "P2/m", "property": "effective masses", "method": {"name": "r²SCAN without spin–orbit coupling or phonons, as the bare bands' conductivity masses, averaged over each edge's carriers at 300 K", "program": "Our DFT code and BoltzTraP2 26.3.1", "known_error": "We have no test with 4f electrons in the core, and in our tests against HSE06 with spin–orbit coupling, r²SCAN's mean masses were 8% off for the electrons of 12 semiconductors and 13% off for the holes of nine, which were mostly too light."}, "notes": ["A carrier's mass is the harmonic mean over directions.", "The distance to the next band is the least at one k-point, among the states within 0.1 eV of the edge.", "Real 4f levels, which are left out, can lie within the gap, and then take the place of a band edge.", "Coordinates of k are in the reciprocal axes of the conventional cell.", "The remaining notes are on the crystal's structure and ground state.", "Dy and Er are calculated as trivalent, with their 4f electrons held in the core, so those moments and levels are left out. Their PAW files are pslibrary's, regenerated with an added f projector that was set by agreement with VASP.", "The gap in r²SCAN is usually too narrow, but the 4f levels that are left out, above all Pr's and Tb's, can really lie inside a wide gap, and make the real one narrower still."], "values": {"electron_mass_mₑ": 0.49, "electron_masses_by_direction_mₑ": {"at 7° from c": 0.45, "along b": 0.46, "at 7° from the normal to the bc plane": 0.58}, "electron_density_of_states_mass_mₑ": 0.97, "effective_density_of_conduction_states_at_300_K_per_cm3": 2.4e+19, "conduction_bottom_at": "zone-boundary point k = (0.5, 0.5, −0.5)", "distance_to_the_next_conduction_band_eV": 0.01, "hole_mass_mₑ": 0.95, "hole_masses_by_direction_mₑ": {"normal to the bc plane": 0.45, "along b": 2.2, "along c": 2.2}, "hole_density_of_states_mass_mₑ": 2.8, "effective_density_of_valence_states_at_300_K_per_cm3": 1.1e+20, "valence_top_at": "near k = (0, 0.05, 0)", "distance_to_the_next_valence_band_eV": 0.05}, "structure": {"cell": {"a": 6.558, "b": 3.884, "c": 6.727, "beta": 109.99}, "sites": [["Li", "1a", 0, 0, 0], ["Li", "1f", 0, 0.5, 0.5], ["Dy", "1e", 0.5, 0.5, 0], ["Er", "1g", 0.5, 0, 0.5], ["S", "2m", 0.2509, 0, 0.7482], ["S", "2n", 0.2519, 0.5, 0.2527]], "relaxed_in": "r²SCAN", "starting_structure": "a calculated one from the Alexandria database"}, "ground_state": {"method": "r²SCAN", "program": "our DFT code", "energy_above_hull_meV_per_atom": 0, "magnetic_order_without_4f_moments": "none"}, "run_times": {"this_property": ["Our DFT code, r²SCAN single point with band energies, 2 runs (8 atoms, 54 k-points): 7 s (bands at 1 k-point) and 16 s (bands at 100 k-points) on 4 vCPUs (Intel Xeon).", "Our DFT code, r²SCAN single point with band energies, 4 runs (8 atoms, 54 k-points): from 8 s (bands at 258 k-points) to 11 s (bands at 320 k-points) on 16 vCPUs (Intel Xeon), summing to 39 s.", "BoltzTraP2, band interpolation and Boltzmann transport (8 atoms, 5 bands, 607 irreducible k-points): 6 s on 4 vCPUs (AMD EPYC).", "Together these used 12 vCPU-minutes."]}}